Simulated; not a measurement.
{"series": "A free film of a compound in the phase tetragonal (P4₂/nmc) with (001) faces, 6 layers of cations thick, at its crystal's own lattice, with 2 × (H2O taken up) on each face of the cell", "what_changes": "the compound", "about": "These values are gathered from the members' own records, and the series may have further members that aren't given here. A pair of members is compared in the methods that have both. The methods disagree on it if two put it in opposite orders, each by more than any stated margin, and it's otherwise too close to tell if one is within that margin. Signs are counted likewise. A percentage is null where the mean size is within the margin. Agreement between methods doesn't show that they're right.", "quantities": [{"quantity": "the mean surface energy of its two faces, against free H2O at 0 K, in J/m²", "methods_and_checks": ["Single points, in VASP unless another code is named, on r²SCAN+rVV10 structures that the learned potential PET-MAD searched, at 0 K with static nuclei. One-shot HSE06 is HSE06's energy and levels on r²SCAN+rVV10's orbitals, without self-consistency. r²SCAN+rVV10's adsorption energies of water, with no vibrations, against 10 heats measured on oxides' powders: 39% off on average (our mark is 25%), and 10 are too large in size; the changes between them are 59% off (mark 50%), and 26 of 33 go the right way. This missed our marks. r²SCAN+rVV10's adsorption energies of water and ammonia, with no vibrations, against 6 from thermal desorption off single faces of TiO2 and MgO: 24% off on average (our mark is 25%), and 5 are too large in size; the changes between them are 40% off (mark 50%), and 6 of 6 go the right way. This met our marks. r²SCAN+rVV10's surface energies with water, against 7 measured on powders: 62% off on average (our mark is 25%), and 0 are too large in size; the changes between them are 92% off (mark 50%), and 13 of 17 go the right way. This missed our marks. A search with twice the effort, from another seed, found a lower form, by over 0.02 J/m², in 3 of 34 films with an ending or moved ions that keep their phase. The largest gain was 0.09 J/m², or 8% of their mean surface energy. The records give the forms so found, but a film with no such start may have missed as much."], "members": [{"member": "HfO2", "note": "A film that we count as having left this phase is 0.49 J/m² lower in r²SCAN+rVV10. Any faces with which it leaves its phase are passed over, so its faces needn't be those that it has at other thicknesses. The bare film that its change counts from is only metastable, 0.19 J/m² over one that has left the phase, in r²SCAN+rVV10.", "r²SCAN+rVV10": 0.061, "r²SCAN": 0.0, "PBEsol": -0.068, "LDA": -0.366, "one-shot HSE06": 0.12, "HSE06": 0.115}, {"member": "ZrO2", "note": "A film that we count as having left this phase is 0.29 J/m² lower in r²SCAN+rVV10. Any faces with which it leaves its phase are passed over, so its faces needn't be those that it has at other thicknesses. The bare film that its change counts from is only metastable, 0.03 J/m² over one that has left the phase, in r²SCAN+rVV10.", "r²SCAN+rVV10": 0.1, "r²SCAN": 0.056, "PBEsol": -0.019, "LDA": -0.315, "one-shot HSE06": 0.177, "HSE06": 0.172}], "agreement": {"margin": 0.02, "all methods": {"on_each_member's_sign": {"agree": 0, "disagree": 2}, "on_each_pair's_order": {"agree": 1, "disagree": 0}}, "r²SCAN against r²SCAN+rVV10": {"on_each_member's_sign": {"agree": 1, "disagree": 0, "too_close_to_tell": 1}, "on_each_pair's_order": {"agree": 1, "disagree": 0}, "mean_difference": -0.0525, "mean_absolute_difference_as_percent_of_the_mean_size": 65.2, "mean_absolute_difference_in_changes_between_members_as_percent_of_their_mean_size": 43.6}, "PBEsol against r²SCAN+rVV10": {"on_each_member's_sign": {"agree": 0, "disagree": 1, "too_close_to_tell": 1}, "on_each_pair's_order": {"agree": 1, "disagree": 0}, "mean_difference": -0.124, "mean_absolute_difference_as_percent_of_the_mean_size": 154.0, "mean_absolute_difference_in_changes_between_members_as_percent_of_their_mean_size": 25.6}, "LDA against r²SCAN+rVV10": {"on_each_member's_sign": {"agree": 0, "disagree": 2}, "on_each_pair's_order": {"agree": 1, "disagree": 0}, "mean_difference": -0.421, "mean_absolute_difference_as_percent_of_the_mean_size": 523.0, "mean_absolute_difference_in_changes_between_members_as_percent_of_their_mean_size": 30.8}, "one-shot HSE06 against r²SCAN+rVV10": {"on_each_member's_sign": {"agree": 2, "disagree": 0}, "on_each_pair's_order": {"agree": 1, "disagree": 0}, "mean_difference": 0.068, "mean_absolute_difference_as_percent_of_the_mean_size": 84.5, "mean_absolute_difference_in_changes_between_members_as_percent_of_their_mean_size": 46.2}, "HSE06 against r²SCAN+rVV10": {"on_each_member's_sign": {"agree": 2, "disagree": 0}, "on_each_pair's_order": {"agree": 1, "disagree": 0}, "mean_difference": 0.063, "mean_absolute_difference_as_percent_of_the_mean_size": 78.3, "mean_absolute_difference_in_changes_between_members_as_percent_of_their_mean_size": 46.2}}}, {"quantity": "the film's energy over the compound's usual crystal, against free H2O at 0 K, in meV per cation", "methods_and_checks": ["Single points, in VASP unless another code is named, on r²SCAN+rVV10 structures that the learned potential PET-MAD searched, at 0 K with static nuclei. One-shot HSE06 is HSE06's energy and levels on r²SCAN+rVV10's orbitals, without self-consistency. r²SCAN+rVV10's adsorption energies of water, with no vibrations, against 10 heats measured on oxides' powders: 39% off on average (our mark is 25%), and 10 are too large in size; the changes between them are 59% off (mark 50%), and 26 of 33 go the right way. This missed our marks. r²SCAN+rVV10's adsorption energies of water and ammonia, with no vibrations, against 6 from thermal desorption off single faces of TiO2 and MgO: 24% off on average (our mark is 25%), and 5 are too large in size; the changes between them are 40% off (mark 50%), and 6 of 6 go the right way. This met our marks. r²SCAN+rVV10's surface energies with water, against 7 measured on powders: 62% off on average (our mark is 25%), and 0 are too large in size; the changes between them are 92% off (mark 50%), and 13 of 17 go the right way. This missed our marks. A search with twice the effort, from another seed, found a lower form, by over 0.02 J/m², in 3 of 34 films with an ending or moved ions that keep their phase. The largest gain was 0.09 J/m², or 8% of their mean surface energy. The records give the forms so found, but a film with no such start may have missed as much."], "members": [{"member": "HfO2", "note": "A film that we count as having left this phase is 0.49 J/m² lower in r²SCAN+rVV10. Any faces with which it leaves its phase are passed over, so its faces needn't be those that it has at other thicknesses. The bare film that its change counts from is only metastable, 0.19 J/m² over one that has left the phase, in r²SCAN+rVV10.", "r²SCAN+rVV10": 144.0, "r²SCAN": 147.6, "PBEsol": 116.9, "LDA": 17.8, "one-shot HSE06": 187.1, "HSE06": 185.0}, {"member": "ZrO2", "note": "A film that we count as having left this phase is 0.29 J/m² lower in r²SCAN+rVV10. Any faces with which it leaves its phase are passed over, so its faces needn't be those that it has at other thicknesses. The bare film that its change counts from is only metastable, 0.03 J/m² over one that has left the phase, in r²SCAN+rVV10.", "r²SCAN+rVV10": 87.6, "r²SCAN": 94.7, "PBEsol": 73.6, "LDA": -30.0, "one-shot HSE06": 144.2, "HSE06": 141.7}], "agreement": {"margin": 3.0, "all methods": {"on_each_member's_sign": {"agree": 1, "disagree": 1}, "on_each_pair's_order": {"agree": 1, "disagree": 0}}, "r²SCAN against r²SCAN+rVV10": {"on_each_member's_sign": {"agree": 2, "disagree": 0}, "on_each_pair's_order": {"agree": 1, "disagree": 0}, "mean_difference": 5.35, "mean_absolute_difference_as_percent_of_the_mean_size": 4.6, "mean_absolute_difference_in_changes_between_members_as_percent_of_their_mean_size": 6.2}, "PBEsol against r²SCAN+rVV10": {"on_each_member's_sign": {"agree": 2, "disagree": 0}, "on_each_pair's_order": {"agree": 1, "disagree": 0}, "mean_difference": -20.5, "mean_absolute_difference_as_percent_of_the_mean_size": 17.7, "mean_absolute_difference_in_changes_between_members_as_percent_of_their_mean_size": 23.2}, "LDA against r²SCAN+rVV10": {"on_each_member's_sign": {"agree": 1, "disagree": 1}, "on_each_pair's_order": {"agree": 1, "disagree": 0}, "mean_difference": -122.0, "mean_absolute_difference_as_percent_of_the_mean_size": 105.3, "mean_absolute_difference_in_changes_between_members_as_percent_of_their_mean_size": 15.2}, "one-shot HSE06 against r²SCAN+rVV10": {"on_each_member's_sign": {"agree": 2, "disagree": 0}, "on_each_pair's_order": {"agree": 1, "disagree": 0}, "mean_difference": 49.8, "mean_absolute_difference_as_percent_of_the_mean_size": 43.0, "mean_absolute_difference_in_changes_between_members_as_percent_of_their_mean_size": 23.9}, "HSE06 against r²SCAN+rVV10": {"on_each_member's_sign": {"agree": 2, "disagree": 0}, "on_each_pair's_order": {"agree": 1, "disagree": 0}, "mean_difference": 47.5, "mean_absolute_difference_as_percent_of_the_mean_size": 41.1, "mean_absolute_difference_in_changes_between_members_as_percent_of_their_mean_size": 23.2}}}, {"quantity": "the film's gap, in eV", "methods_and_checks": ["Single points, in VASP unless another code is named, on r²SCAN+rVV10 structures that the learned potential PET-MAD searched, at 0 K with static nuclei. One-shot HSE06 is HSE06's energy and levels on r²SCAN+rVV10's orbitals, without self-consistency. The crystals' ionisation energies in HSE06, one-shot or self-consistent, against 9 from photoemission on oxides and GaN: 7% off on average (our mark is 10%), and 3 are too large in size; the changes between them are 71% off (mark 50%), and 24 of 27 go the right way. This missed our marks. A search with twice the effort, from another seed, found a lower form, by over 0.02 J/m², in 3 of 34 films with an ending or moved ions that keep their phase. The largest gain was 0.09 J/m², or 8% of their mean surface energy. The records give the forms so found, but a film with no such start may have missed as much. With hydrogen on the faces, the levels depend on which of several nearly tied arrangements is lowest. In 33 of our first 94 watered films with several forms, those within 0.1 eV of each other differed by over 0.5 eV in the vacuum's step, and by up to 1.9 eV, or 30% of an ionisation energy. One-shot gaps are wider than self-consistent ones by 10% in TiO2, 32% in CeO2, and within 5% of them in our other compounds that had both."], "members": [{"member": "HfO2", "note": "A film that we count as having left this phase is 0.49 J/m² lower in r²SCAN+rVV10. Any faces with which it leaves its phase are passed over, so its faces needn't be those that it has at other thicknesses. The bare film that its change counts from is only metastable, 0.19 J/m² over one that has left the phase, in r²SCAN+rVV10.", "r²SCAN+rVV10": 5.09, "one-shot HSE06": 6.19, "HSE06": 5.92}, {"member": "ZrO2", "note": "A film that we count as having left this phase is 0.29 J/m² lower in r²SCAN+rVV10. Any faces with which it leaves its phase are passed over, so its faces needn't be those that it has at other thicknesses. The bare film that its change counts from is only metastable, 0.03 J/m² over one that has left the phase, in r²SCAN+rVV10.", "r²SCAN+rVV10": 4.52, "one-shot HSE06": 5.78, "HSE06": 5.67}], "agreement": {"margin": 0.05, "all methods": {"on_each_member's_sign": {"agree": 2, "disagree": 0}, "on_each_pair's_order": {"agree": 1, "disagree": 0}}, "one-shot HSE06 against r²SCAN+rVV10": {"on_each_member's_sign": {"agree": 2, "disagree": 0}, "on_each_pair's_order": {"agree": 1, "disagree": 0}, "mean_difference": 1.18, "mean_absolute_difference_as_percent_of_the_mean_size": 24.6, "mean_absolute_difference_in_changes_between_members_as_percent_of_their_mean_size": 28.1}, "HSE06 against r²SCAN+rVV10": {"on_each_member's_sign": {"agree": 2, "disagree": 0}, "on_each_pair's_order": {"agree": 1, "disagree": 0}, "mean_difference": 0.99, "mean_absolute_difference_as_percent_of_the_mean_size": 20.6, "mean_absolute_difference_in_changes_between_members_as_percent_of_their_mean_size": 56.1}}}, {"quantity": "the crystal's ionisation energy through the film's faces, as their mean, in eV", "methods_and_checks": ["Single points, in VASP unless another code is named, on r²SCAN+rVV10 structures that the learned potential PET-MAD searched, at 0 K with static nuclei. One-shot HSE06 is HSE06's energy and levels on r²SCAN+rVV10's orbitals, without self-consistency. The crystals' ionisation energies in HSE06, one-shot or self-consistent, against 9 from photoemission on oxides and GaN: 7% off on average (our mark is 10%), and 3 are too large in size; the changes between them are 71% off (mark 50%), and 24 of 27 go the right way. This missed our marks. A search with twice the effort, from another seed, found a lower form, by over 0.02 J/m², in 3 of 34 films with an ending or moved ions that keep their phase. The largest gain was 0.09 J/m², or 8% of their mean surface energy. The records give the forms so found, but a film with no such start may have missed as much. With hydrogen on the faces, the levels depend on which of several nearly tied arrangements is lowest. In 33 of our first 94 watered films with several forms, those within 0.1 eV of each other differed by over 0.5 eV in the vacuum's step, and by up to 1.9 eV, or 30% of an ionisation energy. One-shot gaps are wider than self-consistent ones by 10% in TiO2, 32% in CeO2, and within 5% of them in our other compounds that had both."], "members": [{"member": "HfO2", "note": "A film that we count as having left this phase is 0.49 J/m² lower in r²SCAN+rVV10. Any faces with which it leaves its phase are passed over, so its faces needn't be those that it has at other thicknesses. The bare film that its change counts from is only metastable, 0.19 J/m² over one that has left the phase, in r²SCAN+rVV10.", "r²SCAN+rVV10": 6.71, "one-shot HSE06": 7.43, "HSE06": 7.44}, {"member": "ZrO2", "note": "A film that we count as having left this phase is 0.29 J/m² lower in r²SCAN+rVV10. Any faces with which it leaves its phase are passed over, so its faces needn't be those that it has at other thicknesses. The bare film that its change counts from is only metastable, 0.03 J/m² over one that has left the phase, in r²SCAN+rVV10.", "r²SCAN+rVV10": 6.77, "one-shot HSE06": 7.49, "HSE06": 7.49}], "agreement": {"margin": 0.05, "all methods": {"on_each_member's_sign": {"agree": 2, "disagree": 0}, "on_each_pair's_order": {"agree": 0, "disagree": 0, "too_close_to_tell": 1}}, "one-shot HSE06 against r²SCAN+rVV10": {"on_each_member's_sign": {"agree": 2, "disagree": 0}, "on_each_pair's_order": {"agree": 1, "disagree": 0}, "mean_difference": 0.72, "mean_absolute_difference_as_percent_of_the_mean_size": 10.7, "mean_absolute_difference_in_changes_between_members_as_percent_of_their_mean_size": 0.0}, "HSE06 against r²SCAN+rVV10": {"on_each_member's_sign": {"agree": 2, "disagree": 0}, "on_each_pair's_order": {"agree": 0, "disagree": 0, "too_close_to_tell": 1}, "mean_difference": 0.725, "mean_absolute_difference_as_percent_of_the_mean_size": 10.8, "mean_absolute_difference_in_changes_between_members_as_percent_of_their_mean_size": 16.7}}}, {"quantity": "the energy of the change from the bare film, against free H2O at 0 K, in eV for each (H2O taken up)", "methods_and_checks": ["Single points, in VASP unless another code is named, on r²SCAN+rVV10 structures that the learned potential PET-MAD searched, at 0 K with static nuclei. One-shot HSE06 is HSE06's energy and levels on r²SCAN+rVV10's orbitals, without self-consistency. r²SCAN+rVV10's adsorption energies of water, with no vibrations, against 10 heats measured on oxides' powders: 39% off on average (our mark is 25%), and 10 are too large in size; the changes between them are 59% off (mark 50%), and 26 of 33 go the right way. This missed our marks. r²SCAN+rVV10's adsorption energies of water and ammonia, with no vibrations, against 6 from thermal desorption off single faces of TiO2 and MgO: 24% off on average (our mark is 25%), and 5 are too large in size; the changes between them are 40% off (mark 50%), and 6 of 6 go the right way. This met our marks. r²SCAN+rVV10's surface energies with water, against 7 measured on powders: 62% off on average (our mark is 25%), and 0 are too large in size; the changes between them are 92% off (mark 50%), and 13 of 17 go the right way. This missed our marks. A search with twice the effort, from another seed, found a lower form, by over 0.02 J/m², in 3 of 34 films with an ending or moved ions that keep their phase. The largest gain was 0.09 J/m², or 8% of their mean surface energy. The records give the forms so found, but a film with no such start may have missed as much."], "members": [{"member": "HfO2", "note": "A film that we count as having left this phase is 0.49 J/m² lower in r²SCAN+rVV10. Any faces with which it leaves its phase are passed over, so its faces needn't be those that it has at other thicknesses. The bare film that its change counts from is only metastable, 0.19 J/m² over one that has left the phase, in r²SCAN+rVV10.", "r²SCAN+rVV10": -1.359, "r²SCAN": -1.178, "PBEsol": -1.199, "LDA": -1.677, "one-shot HSE06": -0.962, "HSE06": -0.963}, {"member": "ZrO2", "note": "A film that we count as having left this phase is 0.29 J/m² lower in r²SCAN+rVV10. Any faces with which it leaves its phase are passed over, so its faces needn't be those that it has at other thicknesses. The bare film that its change counts from is only metastable, 0.03 J/m² over one that has left the phase, in r²SCAN+rVV10.", "r²SCAN+rVV10": -1.25, "r²SCAN": -1.072, "PBEsol": -1.107, "LDA": -1.596, "one-shot HSE06": -0.881, "HSE06": -0.888}], "agreement": {"margin": 0.03, "all methods": {"on_each_member's_sign": {"agree": 2, "disagree": 0}, "on_each_pair's_order": {"agree": 1, "disagree": 0}}, "r²SCAN against r²SCAN+rVV10": {"on_each_member's_sign": {"agree": 2, "disagree": 0}, "on_each_pair's_order": {"agree": 1, "disagree": 0}, "mean_difference": 0.179, "mean_absolute_difference_as_percent_of_the_mean_size": 13.8, "mean_absolute_difference_in_changes_between_members_as_percent_of_their_mean_size": 2.8}, "PBEsol against r²SCAN+rVV10": {"on_each_member's_sign": {"agree": 2, "disagree": 0}, "on_each_pair's_order": {"agree": 1, "disagree": 0}, "mean_difference": 0.151, "mean_absolute_difference_as_percent_of_the_mean_size": 11.6, "mean_absolute_difference_in_changes_between_members_as_percent_of_their_mean_size": 15.6}, "LDA against r²SCAN+rVV10": {"on_each_member's_sign": {"agree": 2, "disagree": 0}, "on_each_pair's_order": {"agree": 1, "disagree": 0}, "mean_difference": -0.332, "mean_absolute_difference_as_percent_of_the_mean_size": 25.5, "mean_absolute_difference_in_changes_between_members_as_percent_of_their_mean_size": 25.7}, "one-shot HSE06 against r²SCAN+rVV10": {"on_each_member's_sign": {"agree": 2, "disagree": 0}, "on_each_pair's_order": {"agree": 1, "disagree": 0}, "mean_difference": 0.383, "mean_absolute_difference_as_percent_of_the_mean_size": 29.4, "mean_absolute_difference_in_changes_between_members_as_percent_of_their_mean_size": 25.7}, "HSE06 against r²SCAN+rVV10": {"on_each_member's_sign": {"agree": 2, "disagree": 0}, "on_each_pair's_order": {"agree": 1, "disagree": 0}, "mean_difference": 0.379, "mean_absolute_difference_as_percent_of_the_mean_size": 29.1, "mean_absolute_difference_in_changes_between_members_as_percent_of_their_mean_size": 31.2}}}, {"quantity": "the mean surface stress, in N/m", "methods_and_checks": ["Single points, in VASP unless another code is named, on r²SCAN+rVV10 structures that the learned potential PET-MAD searched, at 0 K with static nuclei. One-shot HSE06 is HSE06's energy and levels on r²SCAN+rVV10's orbitals, without self-consistency. It hasn't been checked against measurements. A search with twice the effort, from another seed, found a lower form, by over 0.02 J/m², in 3 of 34 films with an ending or moved ions that keep their phase. The largest gain was 0.09 J/m², or 8% of their mean surface energy. The records give the forms so found, but a film with no such start may have missed as much."], "members": [{"member": "HfO2", "note": "A film that we count as having left this phase is 0.49 J/m² lower in r²SCAN+rVV10. Any faces with which it leaves its phase are passed over, so its faces needn't be those that it has at other thicknesses. The bare film that its change counts from is only metastable, 0.19 J/m² over one that has left the phase, in r²SCAN+rVV10.", "r²SCAN+rVV10": -1.34}, {"member": "ZrO2", "note": "A film that we count as having left this phase is 0.29 J/m² lower in r²SCAN+rVV10. Any faces with which it leaves its phase are passed over, so its faces needn't be those that it has at other thicknesses. The bare film that its change counts from is only metastable, 0.03 J/m² over one that has left the phase, in r²SCAN+rVV10.", "r²SCAN+rVV10": -0.81}]}]}